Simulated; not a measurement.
{"formula": "Sr2SnSbAs", "space_group": "P2_1/m", "property": "refractive index and optical absorption", "method": {"name": "r²SCAN+rVV10 by independent particles, moved to HSE06's gap, without excitons, local fields, phonons or spin–orbit coupling", "program": "dft", "known_error": "In our tests on 54 crystals with direct gaps over 1.2 eV, it missed the refractive index measured below the gap by 3% on average, while Abbe numbers were about a quarter too high, and absorption near the edge was often only half the measured."}, "notes": ["If p, d or f levels of Sb form a band edge, spin–orbit coupling mixes them, which can brighten a weak or forbidden transition, though not one that parity forbids, and can shrink the spread between polarisations.", "Coordinates of k are in the reciprocal axes of the conventional cell.", "The remaining notes are on the crystal's structure and ground state.", "Without spin–orbit coupling, a narrow gap in r²SCAN+rVV10 of a compound of Sb, Te, Hg or Tl can be too wide as well as too narrow."], "caution": "Some of these results are doubtful; see the notes after them.", "structure": {"cell": {"a": 7.05, "b": 4.49, "c": 11.239, "beta": 107.03}, "sites": [["Sr", "2e", 0.1617, 0.25, 0.379], ["Sr", "2e", 0.7778, 0.25, 0.019], ["Sn", "2e", 0.3398, 0.25, 0.7783], ["Sb", "2e", 0.6613, 0.25, 0.3838], ["As", "2e", 0.9781, 0.25, 0.8165]], "relaxed_in": "r²SCAN+rVV10", "starting_structure": "a calculated one from the Alexandria database"}, "values": {"refractive_index_at_long_wavelengths": 3.19, "electronic_permittivity": 10.1, "refractive_index_at_589_nm": 4.2, "refractive_index_at_589_nm_by_polarisation": {"at 33° from a": 3.46, "at 16° from c": 4.31, "along b": 4.76}, "birefringence_at_long_wavelengths": 0.466, "birefringence_at_589_nm": 1.298, "abbe_number": null, "onset_of_direct_absorption_at_1_per_μm_eV": 1.2, "onset_above_band_gap_eV": 0.47, "onset_of_direct_absorption_at_10_per_μm_eV": 2.01, "direct_absorption_at_589_nm_per_μm": 16, "efficiency_of_an_ideal_solar_cell_0.5_μm_thick_by_direct_absorption_percent": 15.9}, "ground_state": {"method": "r²SCAN+rVV10", "program": "dft", "energy_above_hull_meV_per_atom": 70, "magnetic_order": "none"}, "notes_on_the_results": {"notes": ["Every transition is moved up by 0.21 eV, which makes the least direct gap 1.07 eV, as in HSE06. The band gap in HSE06 is 0.73 eV, and without phonons nothing is absorbed between the two.", "The transition across r²SCAN+rVV10's least direct gap, at a point near k = (0.37, 0, −0.07), is weak: its Kane energy 2|p|²/m is 0.24 eV, as a mean over polarisations. The first transition at that point whose mean Kane energy is 1 eV or more lies 1.05 eV higher.", "Some polarisation reaches 1 per μm at 1.09 eV, and at 1.58 eV all of them do, a spread of 0.49 eV. The first polarisation lies nearly perpendicular to the ab plane and the last nearly perpendicular to the bc plane, 71° apart.", "Up to 8 eV, the mean ε₂, smoothed by 0.1 eV, has a peak of 16 at 3.2 eV.", "Light of 589 nm lies above the direct gap, so the index there is the real part of a complex one, which we haven't tested and which can change fast with the wavelength. The mean index rises by 0.2353 from 656 to 486 nm, for an Abbe number of 13.6, which doesn't count, since the crystal absorbs at or near those wavelengths.", "Sunlight (AM1.5G) offers 59.1 mA/cm² above the band gap of 0.73 eV, of which a film 500 nm thick on a mirror, with no reflection at its front, absorbs 39.2 by direct transitions. With only the radiative loss of a perfect absorber with that gap, a film's efficiency would be 15.9%. With so indirect a gap a real film also absorbs with a phonon's help, as silicon does, and could be far more efficient.", "Spin–orbit coupling, which is left out, narrows the band gap by 0.07 eV, but hardly changes the least direct one.", "The onsets share the error of HSE06's gap. In our tests on 27 semiconductors to which it gave under 1 eV, HSE06 missed the measured gap by 0.2 eV on average."]}, "run_times": {"this_property": ["HSE06 single point with band energies (10 atoms, 50 k-points, bands at 9 k-points): 26 s on 16 vCPUs (AMD EPYC).", "r²SCAN+rVV10 single point with independent-particle optics (10 atoms, 100 k-points, 50-point k-mesh for the optics, 143 bands, k·p interpolation between the k-points): 77 s on 4 vCPUs (AMD EPYC).", "r²SCAN+rVV10 single point with independent-particle optics (10 atoms, 100 k-points, 1 k-point for the optics, 37 empty bands): 42 s on 4 vCPUs (AMD EPYC).", "Together these used 15 vCPU-minutes."]}}